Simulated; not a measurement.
{"formula": "Cu2MgSiSe2S2", "space_group": "C2", "property": "Seebeck coefficient against doping and temperature", "of": {"carriers": "holes"}, "method": {"name": "Boltzmann equation at a constant relaxation time, on HSE06's bands with spin–orbit coupling, as our own script fitted them to its levels and r²SCAN's", "program": "The DFT code and BoltzTraP2 26.3.1", "known_error": "In our only tests with gaps over 1 eV in r²SCAN, on three oxides and TiCoSb, whose gaps reach 2.2 eV, it fell short of all 14 measured coefficients, typically by a third."}, "notes": ["BoltzTraP2 interpolated the bands from 481 k-points that symmetry leaves distinct, and misses further points near the edges by about 2 meV.", "Each mass is that of one parabolic band with as many holes and the same conductivity or Seebeck coefficient.", "The values without an axis are for grains of all orientations side by side. In so low a symmetry the axes are the conductivity's principal ones, which are found anew at each doping and temperature.", "While one sign of carrier conducts, the coefficient depends on how the relaxation time changes with energy, and not on its length. The second set of values has scattering in proportion to the density of states, which in doped crystals missed measurements by more, nearly always falling short, and sometimes had the wrong sign.", "Doping only moves the Fermi level in the static crystal's bands, which is crude at 10²¹ per cm³. Phonon drag and polarons are left out, and whether the crystal can be so doped or so heated isn't calculated.", "The remaining notes are on the crystal's structure and ground state.", "r²SCAN puts Cu's and Ag's filled d levels too high, so such a compound's gap is typically 0.6 to 1.1 eV too narrow, and can close."], "values": {"net_doping_per_cm3": [1e+18, 1e+19, 1e+20, 1e+21], "seebeck_coefficient_microvolt_per_K": {"300 K": [556, 362, 191, 93], "600 K": [705, 507, 317, 162], "900 K": [781, 583, 387, 207]}, "seebeck_coefficient_with_scattering_by_density_of_states_microvolt_per_K": {"300 K": [432, 244, 100, 13], "600 K": [575, 378, 194, 63], "900 K": [661, 463, 271, 113]}, "seebeck_coefficient_by_axis_microvolt_per_K": {"best conducting": {"300 K": [555, 362, 192, 100], "600 K": [715, 518, 327, 168], "900 K": [788, 590, 394, 211]}, "second": {"300 K": [560, 367, 199, 94], "600 K": [708, 510, 320, 167], "900 K": [787, 589, 393, 213]}, "third": {"300 K": [551, 355, 181, 82], "600 K": [688, 490, 301, 147], "900 K": [764, 566, 370, 193]}}, "conductivity_over_relaxation_time_1e18_per_ohm_m_s": {"300 K": [0.028, 0.28, 2.7, 23], "600 K": [0.024, 0.24, 2.4, 21], "900 K": [0.021, 0.21, 2.0, 19]}, "conductivity_over_relaxation_time_by_axis_1e18_per_ohm_m_s": {"best conducting": {"300 K": [0.029, 0.29, 2.9, 26], "600 K": [0.026, 0.26, 2.6, 24], "900 K": [0.023, 0.23, 2.3, 22]}, "second": {"300 K": [0.029, 0.29, 2.8, 24], "600 K": [0.025, 0.25, 2.5, 22], "900 K": [0.022, 0.22, 2.2, 20]}, "third": {"300 K": [0.027, 0.26, 2.5, 18], "600 K": [0.021, 0.2, 2.0, 16], "900 K": [0.016, 0.16, 1.6, 14]}}, "fermi_level_below_the_valence_band_top_eV": {"300 K": [-0.09, -0.03, 0.05, 0.17], "600 K": [-0.26, -0.14, -0.01, 0.14], "900 K": [-0.47, -0.29, -0.11, 0.1]}, "conductivity_mass_in_electron_masses": {"300 K": [0.99, 1.0, 1.0, 1.2], "600 K": [1.2, 1.2, 1.2, 1.3], "900 K": [1.4, 1.4, 1.4, 1.5]}, "seebeck_mass_in_electron_masses": {"300 K": [1.6, 1.7, 1.9, 3.3], "600 K": [2.6, 2.6, 2.7, 3.4], "900 K": [3.1, 3.1, 3.1, 3.4]}, "highest_power_factor_over_relaxation_time_1e10_W_per_m_K2_s": {"300 K": 20, "600 K": 55, "900 K": 80}, "doping_at_that_power_factor_per_cm3": {"300 K": 1e+21, "600 K": 1e+21, "900 K": 1e+21}, "seebeck_coefficient_at_that_power_factor_microvolt_per_K": {"300 K": 93, "600 K": 162, "900 K": 207}, "with_a_coefficient_of_at_least_100_microvolt_per_K": {"highest_power_factor_over_relaxation_time_1e10_W_per_m_K2_s": {"300 K": 18}, "doping_at_that_power_factor_per_cm3": {"300 K": 8e+20}, "seebeck_coefficient_at_that_power_factor_microvolt_per_K": {"300 K": 100}}, "gap_of_these_bands_eV": 2.46}, "structure": {"cell": {"a": 11.84, "b": 5.529, "c": 5.541, "beta": 117.09}, "sites": [["Cu", "4c", 0.2504, 0, 0.2787], ["Mg", "2a", 0, 0.5118, 0], ["Si", "2b", 0, 0.9853, 0.5], ["Se", "4c", 0.1303, 0.2221, 0.8578], ["S", "4c", 0.1239, 0.7693, 0.3985]], "relaxed_in": "r²SCAN", "starting_structure": "a calculated one from the Open Quantum Materials Database"}, "ground_state": {"method": "r²SCAN", "program": "dft", "energy_above_hull_meV_per_atom": 22, "magnetic_order": "none"}, "notes_on_the_results": {"notes": ["The bands are r²SCAN's, corrected by a fit to HSE06's own levels at 62 k-points. Near the edges the fit misses a point that is left out of it by about 8 meV, on average.", "The bands have a gap of 2.46 eV, against a gap of 1.67 eV in r²SCAN with spin–orbit coupling.", "Within 0.3 eV of their top, the valence bands have maxima at Γ (one valley), at Γ (one valley, 0.04 eV lower), at the zone-boundary point k = (0.5, 0.5, −0.5) (2 valleys, 0.17 eV lower), at Γ (one valley, 0.25 eV lower) and further off at other points. Here k is in the reciprocal axes of the conventional cell. Valleys with a barrier of under 15 meV between them count as one.", "The highest power factor is sought among the dopings of 10¹⁷ to 10²¹ per cm³ that give the coefficient the carriers' own sign, and leave the Fermi level within 0.5 eV of the gap. At 300, 600 and 900 K it is still rising at one of those limits. At 300 K its coefficient is under 100 μV/K in size, so the carriers' own conduction of heat would leave a poor thermoelectric."]}, "run_times": {"this_property": ["r²SCAN+SOC single point with band energies, 7 runs (8 atoms, 60 k-points): from 9 s (bands at 10 k-points) to 32 s (bands at 132 k-points) on 16 vCPUs (AMD EPYC), summing to 2.5 min.", "Gaussian-process model of a hybrid's correction to the bands, 4 runs: 4 to 5 s each on 4 vCPUs (Intel Xeon), summing to 18 s.", "HSE06+SOC single point with band energies, 3 runs (8 atoms, 3×3×3 k-mesh, light settings): from 87 s (bands at 16 k-points) to 1.8 min (bands at 20 k-points) on 16 vCPUs (AMD EPYC), summing to 4.7 min.", "BoltzTraP2, band interpolation and Boltzmann transport (8 atoms, 14 bands, 481 irreducible k-points): 8 s on 4 vCPUs (Intel Xeon).", "BoltzTraP2, band interpolation and search for valleys (8 atoms, 14 bands, 481 irreducible k-points): 5 s on 4 vCPUs (Intel Xeon).", "Together these used 2.0 vCPU-hours."]}}